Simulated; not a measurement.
{"material": "amorphous SiO₂/largely crystalline HfO₂ with an oxide layer of Mo, at 3.6×10¹⁴ cations/cm²", "family": "thinner and thicker dipole layers between amorphous silica and largely crystalline hafnia", "design": {"dopant": "Mo", "codopant": null, "share": 50, "cations": 4}, "added_cations_1e14_per_cm2": {"Mo": 3.63}, "method": "Learned potentials made this structure. NEP89 quenched the two films, and PET-MAD relaxed them, and then, with every mass set to 25 u, melted the middle of the stack at 5000 K, held it at 3200 K for 4.5 ps, cooled it to 1400 K in 9 ps and then to 100 K, and relaxed it. r²SCAN at 500 eV (PAW, Γ point, dipole correction) then relaxed it for up to 12 steps, towards 0.12 eV/Å. Atoms tagged 0 stayed where the potentials put them, and those tagged 2 moved as one body. The undoped stacks' and crystalline oxides' values were calculated beforehand in the DFT code, with the same PAW files. A threshold shift is the vacuum step of a blank, which is the same stack with a layer of HfO₂, less this stack's. The blank's layer has as many cations as this one. What HSE06 adds to the blank is taken from a blank with eight. No cell was tested for whether bonds still join the silica to the hafnia.", "check_against_measurements": "At this dose the method failed its check. With La, Al and Y, mean shifts from the blank were 0.165 V off, where predicting no shift gives 0.166, though the three came out in the measured order. From the stack with no layer, which wasn't the check's zero, they were 0.05 V off. The measured values were interpolated or scaled from other doses, and the other elements and quantities are unchecked at this one. No measured shift was compared for Mo.", "limits": "There is no silicon channel, gate metal or fixed charge, and the layer was put at the interface by hand. The potentials have no explicit long-range electrostatics. PET-MAD's energies favour large dipoles more than r²SCAN's do, so it probably exaggerates differences between layers. The slab's free faces can set its gap. The melt's height is fixed by an assumed volume for each oxide, which the added thickness mostly repeats.", "note": "This is one small glass. Its step scatters from glass to glass by 0.6 to 1.2 V, depending on the layer, so only the mean of many is a prediction. A state's shares are as the DFT code divides it among the atoms, and another division would give other shares.", "zero_of_the_shifts": "The blank only adds HfO₂ to HfO₂, which should shift nothing, yet its vacuum step lies 0.21 ± 0.05 V from that of the stack with no layer, for an unknown cause. So the zero of these shifts is unsure by about that much, and those from the blank were mostly more negative than the measured ones. This layer's mean shift is negative from the blank and positive from the stack with no layer, so the calculation doesn't show which way it moves a threshold.", "r2SCAN": {"vacuum_step_hafnia_less_silica_eV": -2.781, "slab_gap_eV": 1.573, "highest_filled_state_shares": {"O": 0.95, "Si": 0.04, "Hf": 0.01, "Mo": 0.0}, "lowest_empty_state_shares": {"O": 0.37, "Si": 0.0, "Hf": 0.03, "Mo": 0.59}, "threshold_shift_V": 0.306, "largest_force_left_eV_per_angstrom": 0.087, "dopants": {"Mo": {"effective_coordination_number": 4.31, "oxygen_bond_angstrom": 1.828, "share_of_its_oxygens_on_Si": 0.11, "share_of_its_oxygens_on_Hf": 0.74}}, "Si_O_Si_bridges": 44, "oxygens_on_one_Si": 8, "O_O_bonds": 0}, "structure_from_the_learned_potentials": {"cell_angstrom": [10.5, 10.5, 29.0], "elements": "O O O O O O Si Si Si O O O Si O Si Si Si Si O O O O O Si O O O Si O O Si O O O Si O O O Si O O Si O O O O O Si Si O Si O O O O O Si O O Si O Si O Si Si Si O O Si O O O O Hf Hf O Hf Hf O O Hf O O O Hf O O O O O O O Hf O Hf O O O O O Hf Hf O O O Hf Hf Hf O Hf O Hf O O O Hf O Hf O O O O O Hf O O O O O Hf O O Hf O Hf O O O Hf O O Hf Hf O Mo O O O O O O Mo O O O O Mo O Mo O", "tags": "1100110000001101000110000111010110110110110000010000101110000101010101111222211212222121212221212122212221121111211212122121111222121111111122121111111111111111", "positions_angstrom": [[9.309, 7.111, 12.661], [2.729, 5.697, 10.684], [2.245, 6.961, 6.133], [9.739, 0.756, 5.346], [1.463, 1.091, 11.186], [5.398, 10.133, 10.846], [4.377, 3.445, 6.914], [8.325, 4.834, 6.695], [2.793, 5.748, 7.061], [3.972, 4.904, 6.282], [1.731, 2.239, 8.984], [9.006, 8.667, 5.674], [6.011, 9.437, 14.158], [1.996, 4.244, 19.923], [6.05, 4.673, 8.922], [7.566, 1.336, 13.472], [5.438, 9.182, 6.751], [8.047, 7.608, 6.471], [8.058, 1.578, 7.117], [3.58, 2.568, 11.2], [4.19, 7.835, 10.668], [2.16, 9.079, 7.884], [0.265, 2.458, 6.923], [9.608, 6.411, 8.706], [4.755, 3.789, 8.475], [6.899, 3.857, 10.054], [4.961, 8.796, 13.095], [1.322, 9.994, 11.436], [3.973, 8.956, 6.075], [8.125, 4.792, 12.179], [6.451, 1.424, 6.995], [7.43, 2.285, 12.177], [3.927, 2.57, 14.034], [10.213, 9.863, 7.553], [9.379, 5.777, 11.797], [0.357, 5.046, 11.917], [1.187, 9.284, 5.476], [5.43, 5.925, 9.71], [3.968, 3.346, 12.594], [9.506, 5.06, 7.807], [9.25, 6.101, 10.214], [1.914, 5.516, 12.083], [5.422, 9.258, 8.394], [1.712, 4.614, 7.533], [3.032, 2.526, 6.801], [6.487, 8.022, 6.344], [5.645, 2.652, 6.283], [3.906, 6.484, 9.881], [9.346, 2.083, 6.257], [3.34, 6.514, 8.374], [2.411, 8.58, 6.348], [6.914, 4.845, 7.542], [7.375, 8.638, 14.174], [8.411, 7.38, 8.08], [6.197, 0.504, 13.745], [2.861, 9.628, 11.815], [2.621, 1.677, 10.221], [0.404, 7.352, 8.477], [8.251, 6.157, 5.758], [1.647, 2.975, 7.555], [6.047, 0.08, 6.191], [4.36, 9.107, 11.627], [5.942, 1.275, 8.528], [6.961, 3.766, 11.683], [10.173, 9.781, 5.932], [5.106, 0.094, 9.307], [8.738, 3.546, 5.773], [3.579, 0.626, 9.416], [0.667, 8.96, 8.497], [5.464, 3.99, 12.331], [0.72, 9.4, 10.032], [2.499, 1.078, 16.39], [3.189, 3.739, 17.613], [2.026, 4.44, 22.121], [9.023, 4.434, 22.127], [0.274, 0.299, 21.83], [0.28, 7.024, 23.223], [7.072, 8.099, 19.524], [2.155, 6.943, 19.568], [7.277, 5.549, 21.843], [5.498, 10.328, 17.79], [7.277, 0.3, 21.836], [5.529, 5.88, 23.654], [0.259, 3.021, 21.639], [3.776, 1.771, 23.222], [9.044, 4.138, 19.981], [2.024, 0.631, 23.64], [5.769, 8.125, 17.822], [5.523, 3.068, 23.607], [0.341, 1.366, 18.121], [2.034, 8.324, 23.586], [3.793, 8.273, 21.634], [0.27, 1.772, 23.222], [1.887, 6.826, 13.013], [3.784, 7.026, 23.222], [8.928, 1.48, 19.59], [9.03, 8.321, 23.6], [7.954, 3.7, 17.652], [2.03, 5.884, 23.646], [2.018, 3.07, 23.589], [5.53, 9.686, 22.118], [0.476, 8.186, 19.564], [9.026, 0.626, 23.647], [3.779, 0.3, 21.828], [5.534, 8.322, 23.597], [7.386, 2.984, 19.584], [1.446, 7.235, 14.864], [5.529, 4.435, 22.13], [8.702, 0.895, 16.755], [2.193, 0.359, 18.265], [3.762, 6.579, 17.728], [3.676, 2.98, 19.49], [5.521, 0.626, 23.645], [8.039, 6.454, 18.718], [1.988, 9.494, 19.963], [7.273, 1.772, 23.229], [5.661, 3.829, 16.238], [9.025, 9.685, 22.12], [1.602, 5.766, 16.125], [9.032, 5.878, 23.651], [3.784, 3.021, 21.641], [4.118, 1.27, 18.518], [3.781, 5.548, 21.838], [3.746, 2.459, 15.984], [0.074, 6.586, 18.32], [5.519, 9.584, 19.911], [3.627, 9.342, 17.928], [9.017, 3.069, 23.605], [7.272, 3.019, 21.644], [2.028, 9.69, 22.114], [5.549, 6.924, 20.059], [0.276, 5.546, 21.837], [3.968, 7.937, 19.499], [2.043, 1.74, 19.798], [0.298, 2.827, 19.521], [5.546, 3.789, 19.913], [0.196, 9.48, 17.957], [5.335, 6.486, 15.396], [1.968, 5.458, 18.043], [9.101, 9.109, 19.961], [0.274, 8.271, 21.637], [7.282, 7.026, 23.229], [9.296, 8.876, 13.62], [7.283, 8.27, 21.639], [9.183, 5.384, 17.823], [5.461, 1.336, 16.204], [2.794, 4.423, 12.877], [6.616, 1.713, 18.219], [10.366, 8.301, 15.152], [0.39, 9.511, 12.603], [7.575, 2.424, 14.82], [4.59, 7.61, 16.377], [8.82, 0.397, 13.524], [8.969, 5.73, 16.209], [5.385, 9.36, 15.719], [0.204, 4.139, 17.952], [9.242, 0.17, 18.208], [3.079, 8.129, 15.517], [6.86, 2.628, 16.464], [7.534, 9.766, 18.188]]}, "structure_after_r2SCAN": {"cell_angstrom": [10.5, 10.5, 29.0], "elements": "O O O O O O Si Si Si O O O Si O Si Si Si Si O O O O O Si O O O Si O O Si O O O Si O O O Si O O Si O O O O O Si Si O Si O O O O O Si O O Si O Si O Si Si Si O O Si O O O O Hf Hf O Hf Hf O O Hf O O O Hf O O O O O O O Hf O Hf O O O O O Hf Hf O O O Hf Hf Hf O Hf O Hf O O O Hf O Hf O O O O O Hf O O O O O Hf O O Hf O Hf O O O Hf O O Hf Hf O Mo O O O O O O Mo O O O O Mo O Mo O", "tags": "1100110000001101000110000111010110110110110000010000101110000101010101111222211212222121212221212122212221121111211212122121111222121111111122121111111111111111", "positions_angstrom": [[9.493, 6.969, 12.713], [2.831, 5.565, 10.643], [2.245, 6.961, 6.133], [9.739, 0.756, 5.346], [1.499, 1.069, 11.195], [5.448, 10.12, 10.812], [4.377, 3.445, 6.914], [8.325, 4.834, 6.695], [2.793, 5.748, 7.061], [3.972, 4.904, 6.282], [1.731, 2.239, 8.984], [9.006, 8.667, 5.674], [6.127, 9.362, 13.993], [2.174, 4.115, 19.679], [6.05, 4.673, 8.922], [7.682, 1.24, 13.246], [5.438, 9.182, 6.751], [8.047, 7.608, 6.471], [8.058, 1.578, 7.117], [3.631, 2.553, 11.113], [4.142, 7.828, 10.614], [2.16, 9.079, 7.884], [0.265, 2.458, 6.923], [9.608, 6.411, 8.706], [4.755, 3.789, 8.475], [6.951, 3.864, 10.005], [5.049, 8.697, 12.993], [1.407, 9.965, 11.428], [3.973, 8.956, 6.075], [8.214, 4.708, 12.158], [6.451, 1.424, 6.995], [7.497, 2.208, 11.985], [4.043, 2.425, 13.884], [10.213, 9.863, 7.553], [9.481, 5.675, 11.776], [0.445, 4.917, 11.844], [1.187, 9.284, 5.476], [5.469, 5.935, 9.714], [4.052, 3.29, 12.5], [9.506, 5.06, 7.807], [9.294, 6.108, 10.229], [1.996, 5.403, 12.02], [5.422, 9.258, 8.394], [1.712, 4.614, 7.533], [3.032, 2.526, 6.801], [6.487, 8.022, 6.344], [5.645, 2.652, 6.283], [3.933, 6.454, 9.853], [9.346, 2.083, 6.257], [3.34, 6.514, 8.374], [2.411, 8.58, 6.348], [6.914, 4.845, 7.542], [7.478, 8.553, 14.046], [8.411, 7.38, 8.08], [6.318, 0.415, 13.554], [2.957, 9.667, 11.804], [2.631, 1.652, 10.188], [0.404, 7.352, 8.477], [8.251, 6.157, 5.758], [1.647, 2.975, 7.555], [6.047, 0.08, 6.191], [4.414, 9.083, 11.559], [5.942, 1.275, 8.528], [7.038, 3.722, 11.612], [10.173, 9.781, 5.932], [5.112, 0.092, 9.285], [8.738, 3.546, 5.773], [3.572, 0.583, 9.396], [0.667, 8.96, 8.497], [5.549, 3.932, 12.282], [0.75, 9.391, 10.044], [2.641, 0.896, 16.154], [3.313, 3.628, 17.361], [2.224, 4.284, 21.866], [9.221, 4.278, 21.872], [0.472, 0.142, 21.574], [0.477, 6.867, 22.967], [7.258, 7.941, 19.255], [2.344, 6.815, 19.311], [7.475, 5.393, 21.587], [5.692, 10.202, 17.557], [7.475, 0.144, 21.581], [5.726, 5.723, 23.398], [0.456, 2.864, 21.383], [3.973, 1.614, 22.967], [9.239, 3.998, 19.723], [2.222, 0.474, 23.384], [5.944, 7.999, 17.584], [5.721, 2.912, 23.351], [0.532, 1.229, 17.897], [2.232, 8.167, 23.33], [3.991, 8.116, 21.378], [0.468, 1.615, 22.966], [1.973, 6.76, 12.872], [3.982, 6.869, 22.966], [9.112, 1.339, 19.327], [9.228, 8.164, 23.344], [8.118, 3.581, 17.39], [2.228, 5.727, 23.39], [2.216, 2.914, 23.333], [5.728, 9.529, 21.862], [0.663, 8.047, 19.319], [9.224, 0.469, 23.392], [3.977, 0.144, 21.572], [5.732, 8.165, 23.342], [7.58, 2.841, 19.32], [1.506, 7.297, 14.671], [5.727, 4.278, 21.874], [8.969, 0.685, 16.453], [2.367, 0.221, 18.033], [3.946, 6.444, 17.478], [3.852, 2.872, 19.231], [5.719, 0.469, 23.389], [8.169, 6.284, 18.428], [2.181, 9.353, 19.73], [7.471, 1.615, 22.974], [5.78, 3.743, 16.014], [9.223, 9.528, 21.864], [1.691, 5.829, 15.93], [9.23, 5.722, 23.396], [3.981, 2.865, 21.385], [4.3, 1.191, 18.21], [3.979, 5.391, 21.582], [3.875, 2.29, 15.807], [0.21, 6.42, 18.171], [5.711, 9.44, 19.674], [3.821, 9.22, 17.712], [9.215, 2.912, 23.349], [7.469, 2.862, 21.388], [2.226, 9.533, 21.858], [5.743, 6.768, 19.805], [0.474, 5.39, 21.581], [4.163, 7.793, 19.245], [2.252, 1.616, 19.558], [0.489, 2.693, 19.264], [5.736, 3.636, 19.66], [0.408, 9.341, 17.725], [5.438, 6.441, 15.099], [2.123, 5.361, 17.78], [9.285, 8.95, 19.709], [0.471, 8.115, 21.381], [7.48, 6.869, 22.973], [9.398, 8.796, 13.533], [7.481, 8.113, 21.383], [9.35, 5.227, 17.568], [5.652, 1.224, 15.956], [2.877, 4.344, 12.868], [6.83, 1.578, 17.952], [10.413, 8.308, 15.128], [0.589, 9.375, 12.643], [7.737, 2.325, 14.593], [4.711, 7.524, 16.139], [8.93, 0.296, 13.259], [9.204, 5.617, 15.956], [5.517, 9.297, 15.551], [0.376, 3.998, 17.677], [9.432, 0.016, 17.941], [3.194, 8.091, 15.337], [6.978, 2.543, 16.205], [7.721, 9.641, 17.944]]}, "run_times": ["melt and quench of 2 cells with the learned potential PET-MAD, 64 runs (160 atoms): 2,015 to 5,347 s each on 4 vCPUs (AMD EPYC, Intel Xeon).", "r²SCAN relaxation, 128 runs (160 atoms): 120 to 696 s each on 16 vCPUs (AMD EPYC, Intel Xeon).", "HSE06 single point, 4 runs (160 atoms): 704 to 788 s each on 16 vCPUs (AMD EPYC, Intel Xeon)."]}